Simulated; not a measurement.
{"formula": "BaSrIrO4", "space_group": "I4mm", "property": "magnetic ground state among collinear orders", "method": {"name": "r²SCAN", "program": "The DFT code, and the DFT code for spin–orbit coupling, in r²SCAN's locally collinear form", "known_error": "On oxides and halides that come out as metals without a U in our tests, it told rightly whether a magnet has a net moment or is an antiferromagnet in 25 of 44, and gave moments to 32 of 38 that have no magnetic order. Its competing phases and elements may have used any of our builds. Put on one zero, their energies agreed within 0.13 meV per atom in nine of ten, but about one magnetic run in fifty ended in another state."}, "notes": ["The moments are spins alone, and a site's is that within a sphere whose radius is about 0.4 of its atom's shortest bond. That holds only a third to three quarters of a 4d or 5d ion's spin.", "A label such as O1 counts that element's sites, in the structure's order.", "The values with spin–orbit coupling rest on a further run, with no atom moved and the spins started along c. All the others leave it out.", "Without a U, r²SCAN can turn an insulating oxide or halide with moments into a metal.", "The magnetic orders were compared without spin–orbit coupling, which is strong on Ir, and can change which is lowest.", "r²SCAN can give a metal moments that are too large, or that the real one lacks, and can choose the wrong order."], "caution": "Some of these results are doubtful; see the notes after them.", "structure": {"cell": {"a": 3.958, "c": 13.037}, "sites": [["Ba", "2a", 0, 0, 0], ["Sr", "2a", 0, 0, 0.2919], ["Ir", "2a", 0, 0, 0.6477], ["O", "2a", 0, 0, 0.4871], ["O", "2a", 0, 0, 0.8048], ["O", "4b", 0, 0.5, 0.1576]], "relaxed_in": "r²SCAN", "starting_structure": "a calculated one from the Alexandria database"}, "values": {"magnetic_order": "ferromagnetic", "kind_of_order_is_decided_in_this_method": false, "net_moment_μB_per_formula_unit": 0.96, "magnetisation_T": 0.11, "site_moments_μB": {"Ir": 0.44, "O1": 0.03, "O3": 0.14}, "spin_polarisation_at_fermi_level_percent": -70, "with_spin_orbit": {"sizes_of_spin_moments_μB": {"Ir": 0.21}, "net_spin_moment_μB_per_formula_unit": 0.46}, "without_it_on_the_same_k_points": {"sizes_of_spin_moments_μB": {"Ir": 0.46}, "net_spin_moment_μB_per_formula_unit": 1.0}, "list_of_orders": [{"order": "parallel spins", "energy_meV_per_magnetic_atom": 0}, {"order": "spins opposed in none of the Ir–Ir pairs at 3.96 Å and all at 7.09 Å", "energy_meV_per_magnetic_atom": 0.4}, {"order": "spins opposed in 1/4 of the Ir–Ir pairs at 3.96 Å and 1/4 at 7.09 Å (0.3 μB on Ir)", "energy_meV_per_magnetic_atom": 10.6}, {"order": "spins opposed in half of the Ir–Ir pairs at 3.96 Å and half at 7.09 Å (0.3 μB on Ir)", "energy_meV_per_magnetic_atom": 21}]}, "ground_state": {"method": "r²SCAN", "program": "The DFT code, and the DFT code for spin–orbit coupling, in r²SCAN's locally collinear form", "energy_above_hull_meV_per_atom": 59}, "notes_on_the_results": {"notes": ["By their coarse meshes of k-points, the list's energies can be several meV off.", "The polarisation is averaged over about 0.1 eV, and is negative since it favours the minority spin.", "The magnetic order is undecided, since the lowest states are too close to rank with confidence. One of them has opposed spins and no net moment, and the values are for another. The pairs that O bridges at over 140° are Ir–O–Ir at 3.96 Å (173°).", "This is the lowest state found from eight collinear starts. The list's distances and energies, per Ir, are from rougher runs with fewer k-points, on the structure relaxed from parallel spins. With the full k-points, and relaxed only where that promised a gain, the best other state lies 0.3 meV per Ir higher. The list leaves out the state without moments, which lies at +36.", "Spin–orbit coupling takes the ground state's density of states at the Fermi level from 0.31 to 0.40 per eV per atom.", "The run with the coupling was started afresh, and also from larger moments. The starts ended within 0.1 meV per atom of each other, and the first is given.", "With spin–orbit coupling, Ir's spin density can point many ways within each atom, and r²SCAN has no unique form for that. The run with it takes the locally collinear form, which follows the spin's direction at each point. The gap and Ir's spin can depend strongly on that choice, and on the code. The projected form, which is the DFT code's default and takes only the spin along one axis, tends to give narrower gaps, and the multicollinear form wider ones. None is known to be the most accurate.", "The integral of the spin density's size, whatever its direction, is 0.48 μB per formula unit with the coupling and 1.05 without it."]}}